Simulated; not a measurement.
{"formula": "Ba2Au3Zn4Ga", "space_group": "P-4m2", "property": "optical response and colour of a metal", "method": {"name": "r²SCAN", "program": "dft", "known_error": "In our tests on 21 metals, its reflectance near 633 nm missed the measured one by 4 percentage points in the median, but by 19 to 28 in copper, TiN and AuAl₂, and in an earlier test by 38 in VN."}, "notes": ["The spectrum is that of independent particles, without local fields or spin–orbit coupling. The free electrons' damping isn't calculated, but taken as 0.1 eV. The transitions between bands are smeared by 0.1 eV, and their lifetimes, which would smooth peaks and dips, are left out.", "A reflectance is a flat surface's at normal incidence, and the colour is that of its mirror reflection in daylight. They and ε are means over polarisations. The film is free-standing and has that mean ε, and the sunlight is AM1.5G. The sphere is far smaller than the wavelength, and a value for a range is a mean over photon energy.", "r²SCAN puts the filled d bands of Au too high, so any transitions from them begin too low, in a true metal by some tenths of an eV.", "The lowest plasmon is taken as the first energy at which ε₁ rises through zero with an ε₂ under 2, or under 5 if that zero is sharp. The strongest peak of energy loss can lie far higher. Over 8 eV ε₁ often grazes zero, so the plasmon can be many eV wide, and another zero could have counted. Its energy hasn't been tested against measurement."], "values": {"unscreened_plasma_energy_of_free_electrons_eV": 4.11, "least_unscreened_plasma_energy_over_polarisations_eV": 2.95, "polarisation_of_plasmon_and_onset": "across c", "lowest_plasmon_eV": 9.44, "interband_onset_eV": null, "reflectance_percent": {"450 nm": 65, "550 nm": 66, "633 nm": 67, "650 nm": 67}, "permittivity_at_633_nm": {"ε1": -12, "ε2": 18}, "interband_ε2": {"0.5 eV": 79, "0.75 eV": 45, "1 eV": 35, "1.25 eV": 31, "1.5 eV": 29, "2 eV": 17, "3 eV": 6.1, "5 eV": 6.1}, "plasmonic_quality_−ε1/ε2_at_633_nm": 0.65, "colour_CIELAB": {"L*": 85, "a*": 0, "b*": 1, "C*": 1}, "sunlight_absorbed_by_an_opaque_piece_percent": 32, "daylight_through_a_10_nm_film_percent": 26, "width_of_hyperbolic_range_eV": 0.0, "absorption_of_a_small_sphere_in_water_um2_per_um3": {"400 to 700 nm": 20, "700 to 1350 nm": 4.4}, "mean_interband_ε2_from_800_to_2500_nm": 40}, "structure": {"cell": {"a": 4.581, "c": 10.726}, "sites": [["Ba", "2g", 0, 0.5, 0.2479], ["Au", "1a", 0, 0, 0], ["Au", "2g", 0, 0.5, 0.6256], ["Zn", "1c", 0.5, 0.5, 0.5], ["Zn", "1d", 0, 0, 0.5], ["Zn", "2g", 0, 0.5, 0.8769], ["Ga", "1b", 0.5, 0.5, 0]], "relaxed_in": "r²SCAN", "starting_structure": "a calculated one from the Alexandria database"}, "ground_state": {"method": "r²SCAN", "program": "dft", "energy_above_hull_meV_per_atom": 38, "magnetic_order": "none"}, "notes_on_the_results": {"notes": ["The free electrons' plasma energy is 4.11 eV (4.6 across c and 3.0 along c). The plasmon is given for light polarised across c, where the crystal conducts best. That polarisation's ε₁ first rises through zero at 4.42 eV, but with an ε₂ of 4.5 that is too damped to count as a plasmon. With such a loss a zero counts only if its width is under a fifth of its energy, and this one's width is 2.36 eV. The lowest zero that is sharp, or has little loss, is the plasmon at 9.44 eV. By axis, the lowest plasmons are: none under 8 eV (a zero at 4.42 eV is too damped) across c and 3.45 eV along c.", "Up to 8 eV, the mean ε₂ of the transitions between bands has a local peak of 6.3 at 4.8 eV. For light polarised across c, the ε₂ of the transitions between bands is already over 1 at 0.3 eV, the lowest energy that is looked at, so no onset is given. A clear window, in which it stays under 1 just above the plasmon, is looked for only where the plasmon lies under 5 eV.", "At 633 nm, depending on the polarisation, it reflects 69% across c and 63% along c, a contrast of 7 points by the unrounded values.", "Between 0.5 and 5 eV, a small sphere of it in water absorbs with its most prominent peak at 3.65 eV, where its cross-section for each volume is 91 μm² per μm³ and ε is −3.2 + 3.3i for the polarisation that absorbs most. The sphere's plasmon needs ε₁ near −3.5 and a small ε₂.", "From 7.50 eV to 8 eV, the highest that is looked at, ε₁ is negative for one polarisation and positive for another, and that is the widest of several such stretches. But to count as hyperbolic it has to be larger in size than ε₂ in both, and no such range is 0.05 eV wide. Within that stretch it comes nearest at 7.99 eV, where ε is −0.31 + 2.0i across c and 0.17 + 2.2i along c."]}, "run_times": {"this_property": ["r²SCAN single point with independent-particle optics (10 atoms, 256 k-points, 128-point k-mesh for the optics, 146 bands, k·p interpolation between the k-points): 2.2 min on 4 vCPUs (AMD EPYC)."]}}